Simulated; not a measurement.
{"formula": "CoMnSeO6", "space_group": "C2/c", "property": "refractive index and optical absorption", "method": {"name": "r²SCAN+U by independent particles, moved to HSE06's gap, without excitons, local fields, phonons or spin–orbit coupling", "program": "dft", "known_error": "In our test on pyrite, in which so large a shift was set by d levels, this method put the edge of absorption over 1 eV too high."}, "notes": ["HSE06 can hold up moments and open a false gap in a compound that is really a metal, as many with one d electron or a mixed valence are.", "The onsets share the error of HSE06's gap. In our tests on 44 magnetic insulators of 3d metals, HSE06 missed the measured gap, mostly an edge of absorption, by 0.7 eV on average, and was usually too wide.", "Coordinates of k are in the reciprocal axes of the conventional cell.", "The remaining notes are on the crystal's structure and ground state.", "In our tests on oxides, the gap in r²SCAN with a U missed measured ones by 0.5 eV on average, and was about as often too wide as too narrow.", "r²SCAN+U can choose the wrong magnetic order, or give one to a crystal that really has none.", "With a U, an order of the d orbitals can distort a crystal far more than it really does."], "caution": "Some of these results are doubtful; see the notes after them.", "structure": {"cell": {"a": 4.844, "b": 8.116, "c": 8.757, "beta": 94.13}, "sites": [["Co", "4e", 0, 0.3319, 0.25], ["Mn", "4a", 0, 0, 0], ["Se", "4e", 0, 0.6627, 0.25], ["O", "8f", 0.1305, 0.4946, 0.6365], ["O", "8f", 0.158, 0.1806, 0.635], ["O", "8f", 0.1752, 0.1741, 0.1314]], "relaxed_in": "r²SCAN+U (U = 2.3 eV on Co and 1.7 eV on Mn)", "starting_structure": "a calculated one from the Alexandria database"}, "values": {"refractive_index_at_long_wavelengths": 2.48, "electronic_permittivity": 6.13, "refractive_index_at_589_nm": 2.92, "refractive_index_at_589_nm_by_polarisation": {"at 19° from a": 2.49, "along b": 3.09, "at 23° from c": 3.13}, "birefringence_at_long_wavelengths": 0.257, "birefringence_at_589_nm": 0.637, "abbe_number": null, "onset_of_direct_absorption_at_1_per_μm_eV": 1.84, "onset_above_band_gap_eV": 0.19, "onset_of_direct_absorption_at_10_per_μm_eV": 2.18, "direct_absorption_at_589_nm_per_μm": 7.7, "efficiency_of_an_ideal_solar_cell_0.5_μm_thick_by_direct_absorption_percent": 23.5}, "ground_state": {"method": "r²SCAN+U", "program": "dft", "energy_above_hull_meV_per_atom": 119, "magnetic_order": "ferromagnetic", "kind_of_order_is_decided_in_this_method": false}, "notes_on_the_results": {"notes": ["The shift to HSE06's gap, of 1.33 eV, is probably set by d or f levels. It would then be false for the other transitions, and this spectrum far from the real one.", "Every transition is moved up by 1.33 eV, which makes the least direct gap 1.71 eV, as in HSE06. The band gap in HSE06 is 1.66 eV, and without phonons nothing is absorbed between the two.", "The transition across r²SCAN+U's least direct gap, at the zone-boundary point k = (0, 1, 0), is forbidden or nearly so: its Kane energy 2|p|²/m is under 0.01 eV. No transition at that point up to 3.0 eV higher has a mean Kane energy of 1 eV.", "The polarisations' onsets lie close together: their spread, from where one reaches 1 per μm to where all do, is 0.03 eV.", "Up to 9 eV, the mean ε₂, smoothed by 0.1 eV, has peaks of 4.6 at 2.5 eV, 5.8 at 5.2 eV and 6.1 at 7.0 eV.", "Light of 589 nm lies above the direct gap, so the index there is the real part of a complex one, which we haven't tested and which can change fast with the wavelength. The mean index doesn't rise from 656 nm to 486, where it is 2.99 and 2.50, so it has no Abbe number.", "Sunlight (AM1.5G) offers 23.9 mA/cm² above the band gap of 1.66 eV, of which a film 500 nm thick on a mirror, with no reflection at its front, absorbs 18.9 by direct transitions. With only the radiative loss of a perfect absorber with that gap, a film's efficiency would be 23.5%. That is as uncertain as the absorption near the edge.", "The shift exceeds the gap that it corrects, so the strength of the absorption near the edge is uncertain. Where that absorption is strong, the index is uncertain too, even at long wavelengths. In a magnet one shift for all transitions is crude, and those within an ion's own shell, which colour many such crystals, are missing.", "If this gap lies between the filled and the empty d levels of Co, HSE06 may overstate it, since in pyrite it sets such levels over 1 eV farther apart than GW does (Zhang and Jiang, 2021, Front. Chem. 9, 747972). The onsets would then be too high, and the index too low.", "The remaining notes are on the crystal's structure and ground state.", "The crystal's relaxation began in space group P-31c with 18 atoms in the primitive cell, and didn't keep that symmetry.", "The gap depends on the magnetic order: on the k-points of the final runs in r²SCAN+U, an order with opposed spins at +15.1 meV per Mn has a gap about 0.5 eV wider than the given order's."]}, "run_times": {"this_property": ["HSE06 single point with band energies (18 atoms, 42 k-points, bands at 8 k-points, spin-polarised): 53 s on 16 vCPUs (AMD EPYC).", "r²SCAN+U single point with independent-particle optics (18 atoms, 256 k-points, 151 bands, k·p interpolation between the k-points, spin-polarised): 82 s on 16 vCPUs (AMD EPYC).", "r²SCAN+U single point with independent-particle optics (18 atoms, 256 k-points, 1 k-point for the optics, 41 empty bands, spin-polarised): 54 s on 16 vCPUs (AMD EPYC).", "Together these used 50 vCPU-minutes."]}}